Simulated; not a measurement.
{"formula": "WOCl4", "space_group": "I4mm", "property": "the optical frequencies, with the atoms that move in each", "method": {"name": "lattice dynamics at Γ, starting from the crystal as relaxed in BLYP", "program": "our DFT code", "run_in": "BLYP", "as_run": ["Our DFT code calculated the vibrations at Γ by perturbation theory in BLYP, for the relaxed crystal."], "in_general": "The harmonic frequencies at the zone centre of the primitive cell are calculated in the ground state's own method and magnetic order, for a metal or an insulator. They leave out the longitudinal shift, anharmonicity and the rest of the zone, so they can't show that a crystal is stable. Against 15 or more crystals' measurements, r²SCAN's and HSE06's highest frequency was typically 2 or 3% off, more if soft. Our DFT code gives the force constants, or VASP the forces on displaced atoms, from which our own scripts take them. The scripts impose the crystal's symmetry and the acoustic sum rule, and find the modes."}, "notes": ["Our DFT code calculated the vibrations at Γ by perturbation theory in BLYP, for the relaxed crystal."], "caution": "Some of these results are doubtful; see the notes after them.", "values": {"lowest_optical_vibration_at_Γ_in_cm⁻¹": 4, "highest_vibration_at_Γ_without_the_longitudinal_shift_in_cm⁻¹": 829}, "structure": {"cell": {"a": 14.656, "c": 4.096}, "sites": [["W", "2a", 0, 0, 0], ["O", "2a", 0, 0, 0.4241], ["Cl", "8d", 0.1572, 0, 0.9164]], "relaxed_in": "BLYP", "starting_structure": "a measured one from the Crystallography Open Database"}, "notes_on_the_results": {"notes": ["Optical vibrations at Γ in cm⁻¹, each with the element that has the largest share of its kinetic energy: 4 (100% Cl), 92 (100% Cl), 109 (×2, 95% Cl), 135 (×2, 84% Cl), 165 (60% Cl), 200 (100% Cl), 306 (100% Cl), 323 (×2, 89% O), 356 (×2, 76% Cl), 366 (98% Cl), 829 (93% O). In a polar crystal these are the transverse frequencies.", "The lowest frequency is too near zero to tell whether the crystal would distort, since for such a vibration a real one under 20 cm⁻¹ can't be told from an imaginary one.", "Each element's frequency in cm⁻¹, if one of its atoms moved in every primitive cell, all in step, with the other atoms held, as a root mean square over sites and directions: W 215, O 526 and Cl 213. The root mean square of all the frequencies at Γ, with the three acoustic ones as zero, is 290 cm⁻¹."], "on_the_method": {"caveats": ["The lowest frequency is too near zero to tell whether the crystal would distort, since for such a vibration a real one under 20 cm⁻¹ can't be told from an imaginary one.", "Its layers, chains or molecules are all but unbound in this functional, so its volume probably depends on where the relaxation stopped."]}}, "run_times": {"this_calculation": ["Our DFT code, BLYP DFPT Γ-point phonons with their ground state (6 atoms, 40 k-points): 58 s on 16 vCPUs (AMD EPYC)."]}}